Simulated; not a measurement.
{"formula": "TiCoIrGe", "space_group": "I-4m2", "property": "relaxed structure and formation energy", "method": {"name": "r²SCAN", "program": "dft", "known_error": "On alloys and other crystals with few anions or none in our tests, it missed measured formation enthalpies by 0.05 eV per atom and volumes by 1.5% on average. Its competing phases and elements may have used any of our builds. Put on one zero, their energies agreed within 0.13 meV per atom in nine of ten, but about one magnetic run in fifty ended in another state."}, "notes": ["A learned potential took the relaxation's first steps, and DFT finished it. No distortion of lower symmetry was looked for, except any that an order of spins or orbitals brings, so the crystal may be unstable against one.", "The values with spin–orbit coupling rest on a further run, with no atom moved. All the others leave it out.", "The hull is built from a list of measured and predicted phases of these elements, in the same method. Most of those were relaxed by a learned potential and then loosely by DFT, which in a few left the potential's cell as it was.", "In our tests the cohesive energies of 22 transition metals missed by 0.4 eV per atom on average, and a compound carries its elements' errors in proportion.", "The states at the Fermi level are averaged over about 0.1 eV.", "Our list of phases has no other structure of this formula, so none was compared.", "r²SCAN puts the magnetic metals Cr, Fe and Co too low in energy beside many of their compounds, so one that has been made can seem unstable, most of all where that element is among its competing phases. In our tests, the formation energies of CoSb, Co₂P, Zr₂Co, HfCo₂, FeGe, FeSi and Cr₃Si lay about 0.1 to 0.2 eV per atom above measured ones, but those of Pt's alloys with Cr or Fe (CrPt₃, FePt, FePt₃ and Fe₃Pt) lay about as far below."], "values": {"formation_energy_eV_per_atom": -0.531, "energy_above_hull_meV_per_atom": 89, "cohesive_energy_eV_per_atom": 5.63, "band_gap_eV": 0.0, "states_at_fermi_level_per_eV_per_atom": 0.15, "unenhanced_sommerfeld_coefficient_mJ_per_K2_per_mol_of_atoms": 0.35, "density_g_per_cm3": 11.61, "volume_Å3_per_atom": 13.29, "magnetic_order": "none", "formation_energy_with_spin_orbit_eV_per_atom": -0.524, "band_gap_with_spin_orbit_eV": 0.0, "states_at_fermi_level_with_spin_orbit_per_eV_per_atom": 0.15, "dimensions_of_bonding": 3, "is_polar": false, "nearest_neighbours_Å": {"Co–Ge": 2.63, "Ti–Co": 2.63, "Ti–Ir": 2.63}, "neighbours": {"Ti": "4 Co at 2.63 Å, 4 Ir at 2.63 Å and 4 Ge at 2.74 Å [cuboctahedron]", "Co": "4 Ti at 2.63 Å, 4 Ge at 2.63 Å and 4 Ir at 2.74 Å [cuboctahedron]", "Ir": "4 Ti at 2.63 Å, 4 Ge at 2.63 Å and 4 Co at 2.74 Å [cuboctahedron]", "Ge": "4 Co at 2.63 Å, 4 Ir at 2.63 Å and 4 Ti at 2.74 Å [cuboctahedron]"}, "shortest_distances_of_other_pairs_Å": {"Ti–Ti": 3.87, "Co–Co": 3.87, "Ir–Ir": 3.87, "Ge–Ge": 3.87}, "lowest_mixture_of_other_formulas": [{"formula": "Co2TiGe", "space_group": "Fm-3m", "share_of_atoms": 0.5, "formation_energy_eV_per_atom": -0.504, "structure_is_from": "the Materials Project"}, {"formula": "Ti2Ir5Ge", "space_group": "Pbam", "share_of_atoms": 0.263, "formation_energy_eV_per_atom": -0.794, "structure_is_from": "Alexandria"}, {"formula": "TiIrGe", "space_group": "Pnma", "share_of_atoms": 0.178, "formation_energy_eV_per_atom": -0.776, "structure_is_from": "the Materials Project"}, {"formula": "Ir4Ge5", "space_group": "P-4c2", "share_of_atoms": 0.059, "formation_energy_eV_per_atom": -0.355, "structure_is_from": "the Materials Project"}], "energy_above_that_mixture_meV_per_atom": 89}, "structure": {"cell": {"a": 3.873, "c": 7.09}, "sites": [["Ti", "2a", 0, 0, 0], ["Co", "2c", 0, 0.5, 0.25], ["Ir", "2d", 0, 0.5, 0.75], ["Ge", "2b", 0, 0, 0.5]], "relaxed_in": "r²SCAN", "before_relaxation": {"source": "a calculated one from the Alexandria database", "space_group": "I-4m2", "cell": {"a": 3.9, "c": 7.162}, "sites": [["Ti", "2a", 0, 0, 0], ["Co", "2c", 0, 0.5, 0.25], ["Ir", "2d", 0, 0.5, 0.75], ["Ge", "2b", 0, 0, 0.5]]}}, "notes_on_the_results": {"notes": ["The formation energy is relative to ω-Ti (lower in r²SCAN than its usual form), ferromagnetic fcc Co (lower in r²SCAN than its usual form), fcc Ir and diamond Ge.", "No lower state came from starting with parallel or opposed spins.", "It has no gap, as the valence and conduction bands overlap, by at least 0.63 eV.", "With spin–orbit coupling it has no gap, as the valence and conduction bands overlap by at least 0.65 eV. Without it there is none, as they overlap by at least 0.63 eV. The two overlaps come from different k-points, so a change in them needn't all be the coupling's."]}, "run_times": {"relaxation_and_ground_state": ["The learned potential PET-OMat, first guess at the structure, which DFT may not use (4 atoms): 11 s on 4 vCPUs (AMD EPYC).", "r²SCAN single point, 8 runs: from 7 s (4 atoms, 600 k-points, light settings) to 41 s (8 atoms, 300 k-points, spin-polarised, light settings) on 4 vCPUs (AMD EPYC), summing to 2.3 min.", "r²SCAN relaxation (4 atoms, 800 k-points, 5 steps): 15 s on 4 vCPUs (AMD EPYC).", "r²SCAN relaxation (4 atoms, 3,888 k-points, 4 steps): 19 s on 16 vCPUs (AMD EPYC).", "r²SCAN single point with band energies, 3 runs (4 atoms, 800 k-points): from 8 s (bands at 37 k-points) to 13 s (bands at 336 k-points) on 4 vCPUs (AMD EPYC), summing to 29 s.", "r²SCAN single point with band energies (4 atoms, 800 k-points, bands at 1,223 k-points): 11 s on 16 vCPUs (AMD EPYC).", "r²SCAN single point with density of states (4 atoms, 15×15×15 k-mesh): 25 s on 4 vCPUs (AMD EPYC).", "r²SCAN+SOC single point with density of states (4 atoms, 15×15×15 k-mesh): 40 s on 16 vCPUs (AMD EPYC).", "r²SCAN+SOC single point with band energies (4 atoms, 15×15×15 k-mesh, bands at 11 k-points): 19 s on 16 vCPUs (AMD EPYC).", "Together these used 38 vCPU-minutes."]}}